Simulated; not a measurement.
{"formula": "SrGe(PO4)2", "space_group": "C2/c", "property": "band gap under pressure", "method": {"name": "r²SCAN, from cells of slightly less and more volume with the shape and atoms relaxed, at 0 K", "program": "dft", "known_error": "In our tests of r²SCAN on nine mostly stiff crystals without moments, the gap's dE/d ln V was on average 1.0 eV from the measured one and its dE/dP 7 meV per GPa, though a soft crystal's error per GPa can be many times that."}, "notes": ["The remaining notes are on the crystal's structure and ground state.", "The gap in r²SCAN is typically 20 to 30% too narrow, by our tests."], "caution": "Some of these results are doubtful; see the notes after them.", "values": {"gap_slope_with_pressure_meV_per_GPa": 65.6, "gap_slope_with_log_volume_eV": -4.88, "least_direct_gap_slope_with_log_volume_eV": null, "hydrostatic_bulk_modulus_GPa": 74.4}, "structure": {"cell": {"a": 16.241, "b": 5.077, "c": 7.898, "beta": 115.28}, "sites": [["Sr", "4e", 0, 0.6979, 0.25], ["Ge", "4c", 0.25, 0.25, 0], ["P", "8f", 0.1473, 0.2411, 0.263], ["O", "8f", 0.0524, 0.2731, 0.1097], ["O", "8f", 0.1505, 0.0219, 0.8683], ["O", "8f", 0.1645, 0.4723, 0.404], ["O", "8f", 0.2252, 0.2345, 0.2043]], "relaxed_in": "r²SCAN", "starting_structure": "a measured one from the Crystallography Open Database"}, "ground_state": {"method": "r²SCAN", "program": "dft", "energy_above_hull_meV_per_atom": 0, "band_gap_eV": 5.3, "magnetic_order": "none"}, "notes_on_the_results": {"notes": ["With 2% less and more volume (steps of 0.02 in ln V), and the shape and atoms relaxed, the pressure changes by +1.54 and −1.43 GPa, which is a bulk modulus of 74.4 GPa. Each 1% of volume changes a by 0.65%, b by 0.04% and c by 0.48%, and the angles too.", "The r²SCAN gap changes by +99 meV when squeezed and by −96 meV when stretched, so dE/d ln V is −4.88 eV and dE/dP is 65.6 meV per GPa.", "The least direct gap changes by +101 meV when squeezed and by −112 meV when stretched. Those make no single slope. The squeezed side alone gives a dE/d ln V of −5.06 eV and the stretched side −5.60, and neither counts as a result."]}, "run_times": {"this_property": ["r²SCAN relaxation in a fixed cell, 7 runs (24 atoms, 135 k-points): from 16 s (2 steps) to 33 s (6 steps) on 16 vCPUs (AMD EPYC), summing to 3.0 min.", "r²SCAN single point with band energies, 3 runs (24 atoms, 36 k-points): from 8 s (bands at 40 k-points) to 13 s (bands at 51 k-points) on 16 vCPUs (AMD EPYC), summing to 30 s.", "Together these used 55 vCPU-minutes."]}}